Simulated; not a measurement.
{"formula": "LaZn3As3", "space_group": "P6_3/mmc", "property": "refractive index and optical absorption", "method": {"name": "r²SCAN by independent particles, moved to HSE06's gap, without excitons, local fields, phonons or spin–orbit coupling", "program": "dft", "known_error": "In our tests on 54 crystals with direct gaps over 1.2 eV, it missed the refractive index measured below the gap by 3% on average, while Abbe numbers were about a quarter too high, and absorption near the edge was often only half the measured."}, "notes": ["r²SCAN misplaces the f levels of La, so the transitions from or to them are unreliable."], "caution": "Some of these results are doubtful; see the notes after them.", "values": {"refractive_index_at_long_wavelengths": 3.5, "electronic_permittivity": 12.3, "refractive_index_at_589_nm": 4.49, "refractive_index_at_589_nm_by_polarisation": {"across c": 4.32, "along c": 4.81}, "birefringence_at_long_wavelengths": 0.024, "birefringence_at_589_nm": 0.485, "abbe_number": null, "onset_of_direct_absorption_at_1_per_μm_eV": 1.45, "onset_above_band_gap_eV": 0.88, "onset_of_direct_absorption_at_10_per_μm_eV": 2.04, "direct_absorption_at_589_nm_per_μm": 12, "efficiency_of_an_ideal_solar_cell_0.5_μm_thick_by_direct_absorption_percent": 8.2}, "structure": {"cell": {"a": 4.186, "c": 20.756}, "sites": [["La", "2a", 0, 0, 0], ["Zn", "2c", "1/3", "2/3", 0.25], ["Zn", "4f", "1/3", "2/3", 0.6303], ["As", "2d", "1/3", "2/3", 0.75], ["As", "4f", "1/3", "2/3", 0.0891]], "relaxed_in": "r²SCAN", "starting_structure": "a guess, made by putting other elements into another crystal's structure, and relaxing or resizing it with learned potentials"}, "ground_state": {"method": "r²SCAN", "program": "dft", "energy_above_hull_meV_per_atom": 11, "magnetic_order": "none"}, "notes_on_the_results": {"notes": ["Every transition is moved up by 0.40 eV, which makes the least direct gap 1.24 eV, as in HSE06. The band gap in HSE06 is 0.56 eV, and without phonons nothing is absorbed between the two.", "The transition across r²SCAN's least direct gap, at Γ, is weak: its Kane energy 2|p|²/m is 0.58 eV, as a mean over polarisations (0.87 across c and 0.00 along c). That is summed over the 2 transitions within about 0.03 eV of the lowest. The first transition at that point whose mean Kane energy is 1 eV or more lies 0.28 eV higher.", "Some polarisation reaches 1 per μm at 1.40 eV, and at 1.88 eV all of them do, a spread of 0.48 eV. By axis, it is first reached at 1.40 eV across c and 1.88 eV along c.", "Up to 8 eV, the mean ε₂, smoothed by 0.1 eV, has peaks of 20 at 3.1 eV and 15 at 4.7 eV.", "Light of 589 nm lies above the direct gap, so the index there is the real part of a complex one, which we haven't tested and which can change fast with the wavelength. The mean index rises by 0.1578 from 656 to 486 nm, for an Abbe number of 22.1, which doesn't count, since the crystal absorbs at or near those wavelengths.", "Sunlight (AM1.5G) offers 64.2 mA/cm² above the band gap of 0.56 eV, of which a film 500 nm thick on a mirror, with no reflection at its front, absorbs 31.8 by direct transitions. With only the radiative loss of a perfect absorber with that gap, a film's efficiency would be 8.2%. With so indirect a gap a real film also absorbs with a phonon's help, as silicon does, and could be far more efficient.", "Spin–orbit coupling, which is left out, narrows the band gap by 0.08 eV, and may move the onsets by as much.", "The onsets share the error of HSE06's gap. In our tests on 27 semiconductors to which it gave under 1 eV, HSE06 missed the measured gap by 0.2 eV on average.", "The remaining notes are on the crystal's structure and ground state.", "The crystal lies 11 meV per atom above another structure of this formula, one built by analogy with a form of PuZn₃As₃, in space group R-3.", "Another structure of this formula, a measured one (COD 4326722) in space group Pnma, lies 8 meV per atom below the crystal.", "In r²SCAN, a gap as narrow as this crystal's is often half the real one, or less."]}, "run_times": {"this_property": ["HSE06 single point with band energies (14 atoms, 98 k-points, bands at 2 k-points): 64 s on 16 vCPUs (AMD EPYC).", "r²SCAN single point with independent-particle optics (14 atoms, 162 k-points, 175 bands, k·p interpolation between the k-points): 1.7 min on 4 vCPUs (AMD EPYC).", "r²SCAN single point with independent-particle optics (14 atoms, 162 k-points, 1 k-point for the optics, 45 empty bands): 26 s on 4 vCPUs (AMD EPYC).", "Together these used 25 vCPU-minutes."]}}